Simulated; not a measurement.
{"formula": "SrAl2Te2Se2", "space_group": "Cccm", "property": "surface energy and band edges", "of": {"face": "(0 2 3)", "terminations": ["Se (out of Al2Se2), with Te at 0.48 Å, Sr at 0.77 Å, Al2Se (out of Al2Se2) at 1.56 Å and Te at 2.05 Å beneath it as cut", "Se (out of Al2Se2), with Te at 0.48 Å, Al2Se (out of Al2Se2) at 1.56 Å and Te at 2.05 Å beneath it as cut"]}, "method": {"name": "r²SCAN+rVV10 on a slab", "program": "dft"}, "notes": ["The cut isn't flat, but goes round some atoms.", "The cut breaks 4.5 Sr–Se (3.44 Å) and 4.5 Sr–Te (3.36 Å) bonds per nm², for the two new faces together.", "The slab's two sides differ, so its energy and stress are their means, and any pair of numbers is in the order of the terminations.", "The slab is bare and stoichiometric. A learned potential (PET-OMat) chose its cut.", "The values leave out spin–orbit coupling.", "The remaining notes are on the crystal's structure and ground state.", "The gap in r²SCAN+rVV10 is typically 20 to 30% too narrow, by our tests."], "caution": "Some of these results are doubtful; see the notes after them.", "values": {"mean_surface_energy_J_per_m2": null, "ionisation_energy_eV": null, "electron_affinity_eV": null}, "structure": {"cell": {"a": 6.496, "b": 11.502, "c": 11.281}, "sites": [["Sr", "4a", 0, 0, 0.25], ["Al", "8l", 0.0169, 0.2553, 0], ["Te", "8l", 0.2449, 0.9217, 0], ["Se", "8k", 0.25, 0.25, 0.1651]], "relaxed_in": "r²SCAN+rVV10", "starting_structure": "a calculated one, made by putting other elements into a structure from the Materials Project or the Crystallography Open Database and relaxing it with the learned potential PET-OMat", "slab": {"atoms": 84, "thickness_A": 18.9, "surface_cell": {"a": 6.5, "b": 20.87, "gamma": 81.0}}}, "ground_state": {"method": "r²SCAN+rVV10", "program": "dft", "energy_above_hull_meV_per_atom": 27, "magnetic_order": "none"}, "notes_on_the_results": {"notes": ["As cut, the slab has an electric field inside, from a polar cut or from charge that passes between its sides, and it wasn't relaxed. Another termination of this face needn't have one. Such a field tilts a slab's levels, and makes its energy depend on its thickness. So its figures are unreliable, and none is given as a value."], "on_the_method": {"known_error": "None applies, since it gives no value."}}, "run_times": {"this_property": ["The learned potential PET-OMat, first guess at the structure, which DFT may not use (14 atoms): 14 s on 4 vCPUs (AMD EPYC).", "The learned potential PET-OMat, screening and relaxations of candidate slabs, 4 runs (at most 128 atoms): from 58 s (1 face) to 5.4 min (12 faces) on 16 vCPUs, summing to 10 min.", "r²SCAN+rVV10 relaxation in a fixed cell (42 atoms, 3 k-points, cell with vacuum, 4 steps): 97 s on 4 vCPUs (Intel Xeon 6975P-C).", "r²SCAN+rVV10 relaxation in a fixed cell, 3 runs (cell with vacuum): from 40 s (56 atoms, 4 k-points, 5 steps) to 92 s (84 atoms, 4 k-points, 7 steps) on 16 vCPUs, summing to 3.5 min.", "r²SCAN+rVV10 single point, 6 runs: from 13 s (14 atoms, 48 k-points) to 97 s (42 atoms, 8 k-points, cell with vacuum) on 4 vCPUs, summing to 3.8 min.", "r²SCAN+rVV10 single point, 10 runs: from 21 s (56 atoms, 2 k-points, cell with vacuum) to 7.5 min (84 atoms, 27 k-points, cell with vacuum) on 16 vCPUs, summing to 17 min.", "r²SCAN+rVV10 single point with band energies, 2 runs (cell with vacuum): 2.3 min (70 atoms, 8 k-points, bands at 14 k-points) and 2.5 min (84 atoms, 4 k-points, bands at 12 k-points) on 16 vCPUs.", "r²SCAN+rVV10 single point with band energies (14 atoms, 24 k-points, bands at 1 k-point): 14 s on 4 vCPUs (Intel Xeon).", "HSE06 single point with band energies (14 atoms, 24 k-points, bands at 4 k-points): 24 s on 16 vCPUs (AMD EPYC).", "HSE06 single point, 2 runs (2 k-points, cell with vacuum): 50 s (42 atoms) and 2.0 min (56 atoms) on 16 vCPUs (AMD EPYC).", "Together these used 11 vCPU-hours.", "These runs were for 4 cuts of its faces together."]}}